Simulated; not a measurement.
{"formula": "Hf4ZnP", "space_group": "I422", "property": "electric field gradients and quadrupole couplings", "method": {"name": "r²SCAN", "program": "dft", "known_error": "In our tests on 74 crystals, 83 quadrupole couplings of various elements lay typically 10% from the measured ones, and within 25% four times in five, though small ones can be far off."}, "notes": ["The gradients are for atoms at rest. Vzz is the tensor's principal value of largest size. A coupling is the size of eQVzz/h, for the isotope's tabulated quadrupole moment Q (Stone, IAEA, INDC(NDS)-0833, 2021).", "Spin–orbit coupling is left out, which can move the gradients at and beside Hf. In our tests it moved some heavy elements' by next to nothing, and Bi's in Bi₂Se₃ by over half."], "caution": "Some of these results are doubtful; see the notes after them.", "structure": {"cell": {"a": 6.495, "c": 5.252}, "sites": [["Hf", "8j", 0.156, 0.656, 0.25], ["Zn", "2a", 0, 0, 0], ["P", "2b", 0, 0, 0.5]], "relaxed_in": "r²SCAN", "starting_structure": "a calculated one, made by putting other elements into a structure from the Materials Project or the Crystallography Open Database and relaxing it with the learned potential PET-OMat"}, "values": {"sites": {"Hf": {"Vzz_1e21_V_per_m2": -14.8, "asymmetry": 0.2, "isotope": "177Hf", "quadrupole_coupling_size_MHz": 1203, "highest_NQR_line_MHz": 257}, "Zn": {"Vzz_1e21_V_per_m2": 8.04, "asymmetry": 0.0, "Vzz_axis": "along c (towards a neighbouring P)", "isotope": "67Zn", "quadrupole_coupling_size_MHz": 23.7, "highest_NQR_line_MHz": 7.11}, "P": {"Vzz_1e21_V_per_m2": 2.56, "asymmetry": 0.0}}}, "ground_state": {"method": "r²SCAN", "program": "dft", "energy_above_hull_meV_per_atom": 0, "magnetic_order": "none"}, "notes_on_the_results": {"notes": ["At Hf and P, a coarser mesh of k-points may change the gradient by up to a quarter, or by 0.04 × 10²¹ V/m² where it is small."]}, "run_times": {"this_property": ["r²SCAN single point with electric field gradients (6 atoms, 16×16×16 k-mesh): 25 s on 16 vCPUs (AMD EPYC).", "r²SCAN single point with electric field gradients (6 atoms, 12×12×12 k-mesh): 45 s on 4 vCPUs (AMD EPYC).", "Together these used 9.7 vCPU-minutes."]}}